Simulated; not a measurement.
{"formula": "CsAu", "space_group": "Pm-3m", "property": "relaxed structure and ground state", "method": {"name": "LDA", "program": "dft", "in_general": "The crystal is relaxed with density functional theory in a plane-wave PAW code, using LDA, the local density approximation, with spin. DFT starts from a learned potential's guess (PET-MAD or PET-OMat) where that lies near the starting structure, and from the starting structure too where the guess goes far. A few collinear magnetic orders are tried wherever a moment survives, and the relaxation keeps the starting symmetry unless such an order lowers it. All this is at 0 K, for perfectly ordered crystals, without zero-point energy, spin–orbit coupling, a Hubbard U or long-range dispersion forces.", "caveats": ["Its PAW files were made for PBE, and in tests two programs' LDA formation energies typically differed by 0.01 eV per atom, and by 0.02 in oxides."]}, "structure": {"cell": {"a": 4.046}, "sites": [["Cs", "1a", 0, 0, 0], ["Au", "1b", 0.5, 0.5, 0.5]], "relaxed_in": "LDA", "starting_structure": "a measured one from the Crystallography Open Database", "before_relaxation": {"space_group": "Pm-3m", "cell": {"a": 4.258}, "sites": [["Cs", "1a", 0, 0, 0], ["Au", "1b", 0.5, 0.5, 0.5]]}}, "values": {"volume_Å3_per_atom": 33.13, "density_g_per_cm3": 8.27, "formation_energy_eV_per_atom": -0.188, "band_gap_eV": 0.68, "least_direct_gap_eV": 1.11, "magnetic_order": "none"}, "measured": ["Measured at 293 K: a = 4.258 Å (Zachwieja, Zeitschrift für anorganische und allgemeine Chemie 619, 1095, 1993; COD 1517937). The relaxed volume is 14.2% smaller."], "notes_on_the_results": {"notes": ["Relaxed CsAu: space group Pm-3m, 2 atoms in the primitive cell, 33.13 Å³ per atom, 8.27 g/cm³", "Neighbours: Cs has 8 Au at 3.50 Å and 6 Cs at 4.05 Å. Au has 8 Cs at 3.50 Å [cube].", "Formation energy: −0.188 eV per atom, from bcc Cs (space group Im-3m) and fcc Au (space group Fm-3m).", "Magnetism: no moments survive from a start with parallel spins.", "Band gap (LDA): 0.68 eV, indirect, from R to X. The least direct gap is 1.11 eV, at R."]}, "run_times": {"this_calculation": ["LDA single point, 3 runs (2 atoms): from 1 s (128 k-points, spin-polarised) to 2 s (2,048 k-points) on 4 vCPUs (AMD EPYC), summing to 4 s.", "LDA relaxation (2 atoms, 256 k-points, 8 steps): 4 s on 4 vCPUs (AMD EPYC).", "LDA single point with band energies, 2 runs (2 atoms, 128 k-points): 1 s (bands at 50 k-points) and 1 s (bands at 5 k-points) on 4 vCPUs (AMD EPYC).", "Together these used 40 vCPU-seconds."]}}